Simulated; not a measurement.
{"formula": "Zr2IrPt", "space_group": "Amm2", "property": "Mössbauer parameters", "of": {"nucleus": "193Ir"}, "method": {"name": "r²SCAN", "program": "dft", "known_error": "These runs use's own PAW data, which differ from the ground state's."}, "notes": ["Spin–orbit coupling is left out, which can move the gradients at and beside Ir and Pt. In our tests it moved some heavy elements' by next to nothing, and Bi's in Bi₂Se₃ by over half."], "values": {"sites": {"Ir": {"isomer_shift_mm_per_s": 1.87, "quadrupole_splitting_mm_per_s": 3.45, "Vzz_1e21_V_per_m2": 21.9, "asymmetry": 0.33, "Vzz_axis": "along b"}}}, "structure": {"cell": {"a": 4.315, "b": 3.372, "c": 10.308}, "sites": [["Zr", "2a", 0, 0, 0], ["Zr", "2b", 0.5, 0, 0.2847], ["Ir", "2a", 0, 0, 0.7381], ["Pt", "2b", 0.5, 0, 0.5532]], "relaxed_in": "r²SCAN", "starting_structure": "a calculated one from the Alexandria database"}, "ground_state": {"method": "r²SCAN", "program": "dft", "energy_above_hull_meV_per_atom": 11, "magnetic_order": "none"}, "notes_on_the_results": {"notes": ["The parameters are for atoms at rest. Velocities are for the γ ray of 73 keV. The splitting has the sign of eQVzz, for the ground level's tabulated quadrupole moment Q of +751 mb (Stone, IAEA, INDC(NDS)-0833, 2021).", "By Löwdin's projections in the DFT code, Ir's d orbitals hold 8.06 electrons, and dxy + dx²−y² − (dxz + dyz)/2 − dz² is −0.03, with z along the axis of Vzz. These counts move charge from anions to cations, so they compare only between sites with like neighbours, and to about 0.03 electron. A positive imbalance makes Vzz more positive, but uneven p orbitals, which aren't counted, often outweigh it.", "The isomer shift is against Ir metal, from the density at the nucleus by a straight line that is fitted to the measured shifts of 7 sites. So few sites make the known error itself unsure, and five of them are complex ions, which we calculated in salts of our own choice."]}, "run_times": {"this_property": ["r²SCAN single point with electric field gradients (4 atoms, 13,068 k-points): 37 s on 16 vCPUs (Intel Xeon).", "r²SCAN single point with electric field gradients on a coarser k-mesh as a check (4 atoms, 4,992 k-points): 2.7 min on 4 vCPUs (Intel Xeon).", "r²SCAN single point (4 atoms, 3,000 k-points): 1.8 min on 4 vCPUs (Intel Xeon).", "Together these used 28 vCPU-minutes."]}}